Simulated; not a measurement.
{"formula": "Ti3MnCo4", "space_group": "R-3m", "property": "magnetic ground state among collinear orders", "method": {"name": "r²SCAN", "program": "dft", "known_error": "On metals of V to Ni other than oxides and halides in our tests, it told rightly whether a magnet has a net moment or is an antiferromagnet in 82 of 96, made strong magnets' net moments 14% too large on average, and gave moments to 13 of 22 that have no magnetic order. Its competing phases and elements may have used one too. Put on one zero, their energies agreed within 0.13 meV per atom in nine of ten, but about one magnetic run in fifty ended in another state."}, "notes": ["The moments are spins alone, and a site's is that within a sphere whose radius is about 0.4 of its atom's shortest bond.", "A label such as Ti1 counts that element's sites, in the structure's order.", "The polarisation is averaged over about 0.1 eV.", "Moments that are too large can reverse the polarisation's sign, as they do in iron.", "In our tests r²SCAN made most magnetic metals' net moments too large, a few by over half. A weak moment can be several times too large, and even a large one may not be real."], "caution": "Some of these results are doubtful; see the notes after them.", "structure": {"cell": {"a": 4.189, "c": 20.434}, "sites": [["Ti", "3a", 0, 0, 0], ["Ti", "6c", 0, 0, 0.2468], ["Mn", "3b", 0, 0, 0.5], ["Co", "6c", 0, 0, 0.1237], ["Co", "6c", 0, 0, 0.374]], "relaxed_in": "r²SCAN", "starting_structure": "a calculated one from the Alexandria database"}, "values": {"magnetic_order": "ferromagnetic", "kind_of_order_is_decided_in_this_method": true, "net_moment_μB_per_formula_unit": 6.87, "magnetisation_T": 0.77, "site_moments_μB": {"Ti1": -0.37, "Ti2": -0.4, "Mn": 3.52, "Co1": 1.43, "Co2": 1.36}, "spin_polarisation_at_fermi_level_percent": 65, "list_of_orders": [{"order": "parallel spins", "energy_meV_per_magnetic_atom": 0}, {"order": "spins opposed in none of the Co1–Mn pairs at 2.57 Å, none of the Co2–Mn pairs at 2.57 Å and all of the Co2–Co2 pairs at 2.93 Å", "energy_meV_per_magnetic_atom": 47}, {"order": "spins opposed in 1/3 of the Co1–Mn pairs at 2.57 Å, none of the Co2–Mn pairs at 2.57 Å and 1/3 of the Co2–Co2 pairs at 2.93 Å", "energy_meV_per_magnetic_atom": 133}]}, "ground_state": {"method": "r²SCAN", "program": "dft", "energy_above_hull_meV_per_atom": 0}, "notes_on_the_results": {"notes": ["By their coarse meshes of k-points, the list's energies can be several meV off.", "The opposed moments on Ti are too small to count in the order's name, and over 0.5 μB they would make it ferrimagnetic.", "This is the lowest state found from 17 collinear starts. The list's distances and energies, per Mn or Co atom, are from rougher runs with fewer k-points, on the structure relaxed from parallel spins. With the two compared states relaxed and with the full k-points, the best other state lies 45 meV per Mn or Co atom higher. The list leaves out further states, from +164 up."]}}